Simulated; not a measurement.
{"material": "AlN with Zn on 25% of the cation sites and Hf on 25% of the cation sites, stress-free", "wanted": "its permittivity, stiffness and piezoelectric constants", "series": ["AlN with 12 X on cation sites and 12 Hf on cation sites, in a cell of 48 formula units, stress-free: the element X changes", "AlN with 12 Zn on cation sites and 12 X on cation sites, in a cell of 48 formula units, stress-free: the element X changes", "AlN with n Zn on cation sites and n Hf on cation sites, in a cell of 48 formula units, stress-free: the number n changes"], "method": "Plane-wave PAW DFT in our DFT code, at 0 K, in a neutral periodic cell of 48 formula units, Al24Zn12Hf12N48, with a smooth cutoff centred at 570 eV (510 in HSE06). Structures were searched with the learned potential PET-MAD, and relaxed on the forces of r²SCAN+rVV10. The cations are in one fixed quasi-random arrangement. The cell's a and c are relaxed, and it keeps its hexagonal shape. Values in r²SCAN, PBEsol, LDA and HSE06 are each relaxed again in that functional, on its own lattice. Gaps are between the last filled and the first empty level on four k-points that include Γ, after a search for lower electronic states. Optical permittivities and Born charges are by perturbation theory, on k-points that our DFT code refines. The ions' harmonic response, the stiffness and the Berry phases are by finite differences on the k-point (¼, ¼, ¼), and in HSE06 on those four points.", "definitions": "Permittivities are relative and at fixed strain, stiffnesses are at fixed field, and piezoelectric constants are the proper ones. All are those of one domain, with no part from moving walls, hopping defects or a change of phase. Axis 3 is c, from a cation to the anion that it bonds along c, and the tensors are averaged about it. d33f = e33/C33 and e31f = e31 − e33·C13/C33 are a clamped film's, kt² = e33²/(e33² + ε₀·ε33·C33), and the sound speed is the longitudinal one at open circuit. The effective polar frequency is that at which one vibration with all the Born charges' strength would give the ions' part of the permittivity. The shifts are means along axis 3, for a field or a strain along it, and linearity is tested only there. Coordinations are Hoppe's effective ones.", "known_errors": ["Mean errors of r²SCAN+rVV10 against measurements at room temperature, with marks that were set beforehand: undoped wurtzites' stiffness, 5% on 15 values (mark 10%); undoped wurtzites' piezoelectric constants, 17% on 6 values (mark 20%); undoped wurtzites' static permittivity, 8% on 5 values (mark 15%); AlScN's stiffness, 5% on 14 values (mark 10%) and 8% on 6 changes with doping (mark 50%); AlScN's piezoelectric constants e, 10% on 11 values (mark 20%) and 22% on 2 changes with doping (mark 50%); AlScN's piezoelectric constants d, 13% on 7 values (mark 30%); d33 in wurtzite alloys other than AlScN, 57% on 4 values (mark 30%), which misses; their gain in d33, 37% on 6 changes with doping (mark 50%); AlN alloys' coupling, 36% on 7 values (mark 30%) and 65% on 2 changes with doping (mark 50%), which misses; AlN alloys' sound speed, 6% on 5 values (mark 7%) and 20% on 3 changes with doping (mark 50%); AlN alloys' static permittivity, 19% on 8 values (mark 20%); wurtzites' optical permittivity, 12% on 11 values (mark 10%) and 37% on 5 changes with doping (mark 50%), which misses.", "For AlN and its alloys alone, the sizes were off by these amounts: static permittivity −35 to +15% (9 values); constants e −13 to +24% (14 values); constants d −22 to +28% (9 values); coupling −4 to +94% (7 values); stiffness −16 to +14% (19 values); optical permittivity −6 to −3% (3 values).", "Most alloys' measured values are films' or resonators', and laboratories differ by up to about half, so that error may not all be the method's. Strained films, GaN's piezoelectric constants and hosts other than AlN, GaN and ZnO weren't checked against measurements.", "Against denser k-meshes, in three alloys, the semilocal permittivities, stiffnesses and e33 moved by 0.2% at most, and the shears' e by under 2%.", "In 8 polar cells VASP, along our DFT code's patterns of shifts, differed on average by 12.6% in the ions' part of ε33, 1.2% in e33 and 0.3% in C33.", "In 12 nitride alloys, the standard deviation between two or three quasi-random arrangements was 0 to 8% in e33, 1 to 12% in d33f and 0 to 5% in ε33."], "phases": {"wurtzite": {"static_permittivity_33": {"r²SCAN+rVV10": 16.75, "r²SCAN": 16.84, "PBEsol": 18.36, "LDA": 17.74, "HSE06": 16.7}, "static_permittivity_11": {"r²SCAN+rVV10": 10.31, "r²SCAN": 10.36, "PBEsol": 10.98, "LDA": 10.72, "HSE06": 10.16}, "optical_permittivity_33": {"r²SCAN+rVV10": 5.71, "r²SCAN": 5.67, "PBEsol": 6.33, "LDA": 6.27, "HSE06": 5.37}, "optical_permittivity_11": {"r²SCAN+rVV10": 5.46, "r²SCAN": 5.43, "PBEsol": 6.01, "LDA": 5.97, "HSE06": 5.14}, "e33_C_per_m2": {"r²SCAN+rVV10": 2.94, "r²SCAN": 2.8, "PBEsol": 3.1, "LDA": 3.16, "HSE06": 2.81}, "e31_C_per_m2": {"r²SCAN+rVV10": -0.58, "r²SCAN": -0.55, "PBEsol": -0.57, "LDA": -0.62, "HSE06": -0.56}, "e15_C_per_m2": {"r²SCAN+rVV10": -0.28, "r²SCAN": -0.26, "PBEsol": -0.29, "LDA": -0.31, "HSE06": -0.26}, "d33_pm_per_V": {"r²SCAN+rVV10": 26.7, "r²SCAN": 24.6, "PBEsol": 32.8, "LDA": 31.5, "HSE06": 26.1}, "d31_pm_per_V": {"r²SCAN+rVV10": -9.3, "r²SCAN": -8.6, "PBEsol": -11.4, "LDA": -11.2, "HSE06": -9.0}, "d15_pm_per_V": {"r²SCAN+rVV10": -3.3, "r²SCAN": -3.0, "PBEsol": -3.6, "LDA": -3.6, "HSE06": -2.9}, "d33f_pm_per_V": {"r²SCAN+rVV10": 14.74, "r²SCAN": 13.98, "PBEsol": 17.1, "LDA": 16.11, "HSE06": 14.5}, "e31f_C_per_m2": {"r²SCAN+rVV10": -2.46, "r²SCAN": -2.29, "PBEsol": -2.7, "LDA": -2.79, "HSE06": -2.36}, "thickness_coupling_kt2_percent": {"r²SCAN+rVV10": 22.6, "r²SCAN": 20.8, "PBEsol": 24.6, "LDA": 24.5, "HSE06": 21.6}, "C33_GPa": {"r²SCAN+rVV10": 199, "r²SCAN": 200, "PBEsol": 181, "LDA": 196, "HSE06": 194}, "C11_GPa": {"r²SCAN+rVV10": 284, "r²SCAN": 282, "PBEsol": 269, "LDA": 285, "HSE06": 282}, "C12_GPa": {"r²SCAN+rVV10": 143, "r²SCAN": 138, "PBEsol": 138, "LDA": 149, "HSE06": 139}, "C13_GPa": {"r²SCAN+rVV10": 128, "r²SCAN": 124, "PBEsol": 124, "LDA": 135, "HSE06": 124}, "C44_GPa": {"r²SCAN+rVV10": 87, "r²SCAN": 86, "PBEsol": 81, "LDA": 85, "HSE06": 89}, "sound_speed_along_c_km_per_s": {"r²SCAN+rVV10": 6.42, "r²SCAN": 6.38, "PBEsol": 6.2, "LDA": 6.36, "HSE06": 6.31}, "gap_eV": {"r²SCAN+rVV10": 2.14, "r²SCAN": 2.17, "PBEsol": 1.79, "LDA": 1.75, "HSE06": 3.01}, "lattice_constants_A": {"r²SCAN+rVV10": [3.277, 5.056], "r²SCAN": [3.281, 5.076], "PBEsol": [3.281, 5.044], "LDA": [3.255, 4.991], "HSE06": [3.288, 5.059]}, "what_explains_them_in_r²SCAN+rVV10": {"c_over_a": 1.543, "mean_u": 0.3924, "least_and_most_buckling_of_a_column_A": [0.32, 0.67], "volume_per_cation_site_A3": 23.51, "density_g_per_cm3": 6.249, "by_element": {"Al": {"coordination": 3.9, "bond_A": 1.9, "bader_charge_e": 2.49, "born_charge_11_33_e": [2.69, 2.81], "shift_against_N_pm_per_MV_per_cm": 0.32, "shift_against_N_pm_per_percent_of_strain": 1.04}, "Zn": {"coordination": 3.8, "bond_A": 2.037, "bader_charge_e": 1.09, "born_charge_11_33_e": [1.89, 2.0], "shift_against_N_pm_per_MV_per_cm": 0.45, "shift_against_N_pm_per_percent_of_strain": 1.2}, "Hf": {"coordination": 4.0, "bond_A": 2.052, "bader_charge_e": 2.33, "born_charge_11_33_e": [3.64, 4.21], "shift_against_N_pm_per_MV_per_cm": 0.67, "shift_against_N_pm_per_percent_of_strain": 2.9}, "N": {"coordination": 3.8, "bond_A": 1.961, "bader_charge_e": -2.1, "born_charge_11_33_e": [-2.73, -2.96]}}, "largest_shear_stress_that_the_held_shape_leaves_GPa": 0.7, "effective_polar_frequency_11_33_per_cm": [555, 397], "ions'_part_of_the_permittivity_33": {"linear": 11.04, "between fields of ±1 MV/cm": 11.06}, "with_the_ions_clamped": {"e33_C_per_m2": -0.62, "C33_GPa": 391}, "ions'_part_of_e33_C_per_m2": {"linear": 3.55, "between strains of ±0.5%": 3.55}}}}, "changes": {"from": "AlN, stress-free", "the wurtzite phase's static permittivity along c": {"r²SCAN+rVV10": 7.6, "r²SCAN": 7.67, "PBEsol": 8.57, "LDA": 8.21, "HSE06": 7.55, "methods_agree_on_the_sign": "yes"}, "the wurtzite phase's e33, in C/m²": {"r²SCAN+rVV10": 1.43, "r²SCAN": 1.34, "PBEsol": 1.51, "LDA": 1.52, "HSE06": 1.28, "methods_agree_on_the_sign": "yes"}, "the wurtzite phase's d33 with its plane clamped, in pm/V": {"r²SCAN+rVV10": 10.82, "r²SCAN": 10.17, "PBEsol": 12.62, "LDA": 11.68, "HSE06": 10.48, "methods_agree_on_the_sign": "yes"}, "the wurtzite phase's thickness coupling kt², in %": {"r²SCAN+rVV10": 15.8, "r²SCAN": 14.4, "PBEsol": 17.0, "LDA": 16.6, "HSE06": 14.5, "methods_agree_on_the_sign": "yes"}, "the wurtzite phase's C33, in GPa": {"r²SCAN+rVV10": -185, "r²SCAN": -184, "PBEsol": -173, "LDA": -175, "HSE06": -187, "methods_agree_on_the_sign": "yes"}}, "r²SCAN+rVV10_structure_of_the_wurtzite_phase": {"cell_A": [[9.83, 0.0, 0.0], [0.0, 11.351, 0.0], [0.0, 0.0, 10.112]], "fractional_positions": {"Al": "0.9965 0.0113 0.0082; 0.1631 0.2431 0.9999; 0.9980 0.0101 0.5023; 0.1593 0.2480 0.5044; 0.0025 0.1725 0.7509; 0.1686 0.4079 0.7460; 0.9978 0.6675 0.2580; 0.9953 0.4944 0.5143; 0.9932 0.6581 0.7460; 0.3284 0.1696 0.2539; 0.5037 0.4060 0.2520; 0.5013 0.2461 0.5130; 0.5016 0.9244 0.2551; 0.4996 0.9365 0.7542; 0.8368 0.2439 0.9901; 0.6714 0.0017 0.5010; 0.8372 0.2453 0.5114; 0.6710 0.1683 0.7489; 0.8287 0.4109 0.7488; 0.6653 0.4929 0.9949; 0.8413 0.9175 0.2603; 0.6715 0.4917 0.5114; 0.8343 0.7473 0.4996; 0.6812 0.6559 0.7587", "Zn": "0.0109 0.1611 0.2546; 0.1645 0.4023 0.2519; 0.1644 0.9341 0.2499; 0.1713 0.9363 0.7544; 0.3311 0.0079 0.0110; 0.3269 0.0149 0.4963; 0.3273 0.1610 0.7427; 0.4997 0.4170 0.7470; 0.3295 0.4871 0.0058; 0.3258 0.6561 0.7584; 0.6753 0.9989 0.0029; 0.8343 0.7587 0.0064", "Hf": "0.0005 0.4951 0.9877; 0.1502 0.7647 0.9843; 0.1605 0.7594 0.5103; 0.4947 0.2492 0.9766; 0.5060 0.7583 0.9682; 0.3294 0.6685 0.2210; 0.3314 0.4889 0.4828; 0.5045 0.7554 0.5203; 0.6681 0.1596 0.2443; 0.8396 0.4108 0.2531; 0.6694 0.6673 0.2411; 0.8374 0.9169 0.7451", "N": "0.9853 0.9981 0.1913; 0.1737 0.2428 0.1840; 0.9948 0.1700 0.4536; 0.1464 0.4123 0.4532; 0.9954 0.0164 0.6882; 0.1547 0.2536 0.6884; 0.9978 0.1705 0.9399; 0.1672 0.4035 0.9341; 0.9977 0.5115 0.1909; 0.1471 0.7461 0.1922; 0.9909 0.6575 0.4481; 0.1493 0.9244 0.4508; 0.9963 0.4941 0.7038; 0.1525 0.7450 0.7113; 0.9878 0.6634 0.9297; 0.1539 0.9360 0.9523; 0.3485 0.0087 0.2133; 0.4948 0.2504 0.1893; 0.3328 0.1918 0.4413; 0.5214 0.4065 0.4419; 0.3435 0.9906 0.6857; 0.5129 0.2453 0.6977; 0.3186 0.1714 0.9417; 0.5045 0.4254 0.9487; 0.3455 0.4926 0.2264; 0.5059 0.7652 0.1847; 0.3357 0.6740 0.4375; 0.5211 0.9143 0.4415; 0.3220 0.4948 0.6831; 0.5187 0.7525 0.7267; 0.3269 0.6676 0.9780; 0.5027 0.9305 0.9362; 0.6731 0.9854 0.2074; 0.8342 0.2487 0.1786; 0.6715 0.1661 0.4493; 0.8341 0.4122 0.4569; 0.6631 0.0074 0.6883; 0.8331 0.2507 0.6973; 0.6791 0.1676 0.9383; 0.8227 0.4075 0.9411; 0.6628 0.4903 0.1886; 0.8429 0.7540 0.2124; 0.6713 0.6581 0.4474; 0.8354 0.9141 0.4556; 0.6791 0.5029 0.6936; 0.8340 0.7367 0.6866; 0.6779 0.6528 0.9492; 0.8474 0.9220 0.9416"}}, "run_times": ["one phase's search with PET-MAD, and its r²SCAN+rVV10 relaxations in our DFT code (96 atoms): 183 s on 4 vCPUs (AMD EPYC).", "one phase's search with PET-MAD, and its r²SCAN+rVV10 relaxations in our DFT code (96 atoms): 186 s on 8 vCPUs (AMD EPYC).", "r²SCAN+rVV10 relaxations and responses to fields and strains, for 1 phase, in our DFT code (96 atoms): 1,361 s on 8 vCPUs (AMD EPYC).", "the phases relaxed again in r²SCAN, in our DFT code, with steps from PET-MAD (96 atoms): 58 s on 4 vCPUs (AMD EPYC).", "r²SCAN relaxations and responses to fields and strains, for 1 phase, in our DFT code (96 atoms): 912 s on 8 vCPUs (AMD EPYC).", "the phases relaxed again in PBEsol, in our DFT code, with steps from PET-MAD (96 atoms): 56 s on 4 vCPUs (AMD EPYC).", "PBEsol relaxations and responses to fields and strains, for 1 phase, in our DFT code (96 atoms): 783 s on 8 vCPUs (AMD EPYC).", "the phases relaxed again in LDA, in our DFT code, with steps from PET-MAD (96 atoms): 65 s on 4 vCPUs (AMD EPYC).", "LDA relaxations and responses to fields and strains, for 1 phase, in our DFT code (96 atoms): 674 s on 8 vCPUs (AMD EPYC).", "HSE06 relaxations and responses to fields and strains, for 1 phase, in our DFT code (96 atoms): 200 s on one H200."]}